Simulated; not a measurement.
{"subject": "Diffusion of W along the coincidence interface of Ru(0001) with Al-terminated α-Al2O3(0001)", "series": ["Solutes and the host's own atoms diffusing along the coincidence interface of Ru(0001) with Al-terminated α-Al2O3(0001), in which the moving element changes", "Diffusion of W along interfaces of Ru (hcp), in which the liner or cap changes"], "method": "Plane-wave PAW r²SCAN, at a cutoff of 540 eV, with no spin–orbit coupling, zero-point energy, tunnelling or entropy. The periodic cell has 164 sites and one defect, 9.4 Å from its images. Its size is fixed, as are the atoms at its second interface, 14.9 Å away through the Ru and 9.7 Å on the other side. The perfect crystal's cell has 96 sites, and meshes that are about as dense. A learned potential proposed the defect's forms and the hops between them, some of several atoms at once, from 4.5 Å into the Ru, where heights are negative, to 1.0 Å beyond the interface. The guest wasn't tried on the sites of the Al2O3 or inside that, where it may lie lower. An optimiser of ours then relaxed on r²SCAN's forces the forms that might be lowest, and the forms and saddles of the lowest routes, aiming at 0.03 eV/Å, on 6 k-points and with a Gaussian smearing of 0.25 eV. Those runs had no spin. Hops in which atoms pass from site to site in a ring round the cell were left out. Each relaxed hop was traced from end to end, in steps that move no atom by more than about 1 Å, so a short one may have no points but its ends and its top. No frequencies were calculated. Each energy is a single point on 31 k-points, with a search for lower electronic states, extrapolated from a smearing of 0.15 eV. There the program solves a few k-points and interpolates to the rest, and the search's trials take a coarser mesh. The other methods are such single points on r²SCAN's deciding structures, on 31 k-points, scaled to their own volume of Ru: PBEsol (510 eV, lengths × 0.9954) and RPBE (510 eV, lengths × 1.0116). Lengths, charges and moments are r²SCAN's. A route is a chain of hops that carries W on without end, at least partly along the named direction, and its migration barrier is its highest point over that defect's lowest form. A guest and its vacancy or extra atom travel together, within about half the cell's width, so routes on which they part are left out. Each activation energy counts from the lowest state in its own cell, so where the interface binds the mover it can have a higher one than the crystal and still carry more. An activation energy adds the cost of forming that defect from the lowest state of W in the same cell, with the host's atoms taken from or given to the perfect crystal.", "known_errors": "In random cases without a gap, a second search, twice as hard and on another potential, changed the easiest direction's value by 0.03 eV on average (2% of the mean value), and by over 0.1 eV in 4 of 32, and the other direction's by 0.02 eV on average (1% of the mean value), and by over 0.1 eV in 3 of 32. In tests, mostly of metals' grain boundaries, a new search in a cell of about twice the area changed the easiest direction's value by 0.15 eV on average (8% of the mean value), and by over 0.1 eV in 7 of 12, and the other direction's by 0.13 eV on average (6% of the mean value), and by over 0.1 eV in 3 of 11. One ordered boundary or interface at 0 K isn't a real one, which is more disordered and has many routes.", "lab_check": "This sort missed its lab check, of activation energies along wires' interfaces. Differences between liners or caps were off by 0.39 eV, or 128% of their measured size. Real liners and caps are often amorphous, and ours are crystals.", "clean_interface": {"method": "r²SCAN", "surface_cells_of_wire_and_partner": [3, 1], "angle_between_their_shortest_lattice_vectors_deg": 30.0, "wire_strain_percent": 0, "partner_principal_strains_percent": [-1.6, -1.6], "wire_thickness_A": 14.9, "partner_thickness_A": 9.7, "wire_atoms_in_a_full_layer": 12, "wire_atoms_added_at_the_interface": 0, "wires_outer_layers": [{"atoms": 12, "spacing_from_the_partners_first_layer_A": 1.98}], "pairs_across_the_interface": {"Ru-Al": {"shortest_A": 2.57, "within_3.2_A": {"pairs_per_nm2": 15.8, "mean_A": 2.57}}, "Ru-O": {"shortest_A": 2.3, "within_2.54_A": {"pairs_per_nm2": 15.8, "mean_A": 2.3}}}, "work_of_separation_J_m2": 1.55, "work_of_parting_one_layer_within_the_wire_J_m2": 6.49, "found_by": "learned potentials' searches over translations and the number of the wire's atoms, with the lowest forms relaxed in r²SCAN. The orientation and termination were chosen, and the interface was kept sharp.", "works_between_the_materials": "They're of this form in a slab with the oxide's far face bare, since a second interface raises them."}, "doubts": ["Some of these results are doubtful; see the notes after them."], "in_the_perfect_crystal": [{"defect": "W on a site", "searched": {"PET-MAD": {"starts": 5, "forms": 1}, "r²SCAN": {"forms": 1}}, "forms": [{"form": "A", "W": {"neighbours_A": {"Ru": [2.65, 2.65, 2.65, 2.65, 2.65, 2.65, 2.72, 2.72, 2.72, 2.72, 2.72, 2.72]}, "next_atom_beyond_those_A": 3.78, "Voronoi_volume_A3": 13.7, "from_the_nearest_Ru_site_A": 0.0, "Bader_charge_e": 0.91}, "over_the_lowest_form_eV": {"r²SCAN": 0.0}}], "lowest_form_over_the_lowest_state_of_W_here_eV": {"r²SCAN": 0.0, "PBEsol": 0.0, "RPBE": 0.0}}, {"defect": "W in place of Ru, with one Ru vacancy", "searched": {"PET-MAD": {"starts": 40, "forms": 15, "paths": 51}, "r²SCAN": {"forms": 11, "paths": 4, "further_tops_looked_at": 9}}, "forms": [{"form": "A", "W": {"neighbours_A": {"Ru": [2.65, 2.65, 2.65, 2.65, 2.65, 2.65, 2.72, 2.72, 2.72, 2.72, 2.73, 2.74]}, "next_atom_beyond_those_A": 3.77, "Voronoi_volume_A3": 13.7, "from_the_nearest_Ru_site_A": 0.0, "Bader_charge_e": 0.93}, "emptiest_Ru_site_before_it_was_emptied": {"neighbours_A": {"Ru": [2.64, 2.64, 2.64, 2.64, 2.64, 2.64, 2.7, 2.7, 2.7, 2.7, 2.7, 2.7]}, "next_atom_beyond_those_A": 3.78, "Voronoi_volume_A3": 13.5}, "nearest_atom_to_that_site_now_A": 2.61, "W_to_that_A": 5.41, "over_the_lowest_form_eV": {"r²SCAN": 0.0}}, {"form": "B", "W": {"neighbours_A": {"Ru": [2.63, 2.63, 2.64, 2.64, 2.68, 2.68, 2.68, 2.72, 2.72, 2.77, 2.77]}, "next_atom_beyond_those_A": 3.72, "Voronoi_volume_A3": 14.9, "from_the_nearest_Ru_site_A": 0.08, "Bader_charge_e": 0.89}, "emptiest_Ru_site_before_it_was_emptied": {"neighbours_A": {"Ru": [2.64, 2.64, 2.64, 2.64, 2.64, 2.64, 2.7, 2.7, 2.7, 2.7, 2.7, 2.7]}, "next_atom_beyond_those_A": 3.78, "Voronoi_volume_A3": 13.5}, "nearest_atom_to_that_site_now_A": 2.57, "W_to_that_A": 2.57, "over_the_lowest_form_eV": {"r²SCAN": 0.04}}, {"form": "C", "W": {"neighbours_A": {"Ru": [2.65, 2.65, 2.65, 2.65, 2.65, 2.66, 2.71, 2.72, 2.72, 2.72, 2.72, 2.76]}, "next_atom_beyond_those_A": 3.77, "Voronoi_volume_A3": 13.7, "from_the_nearest_Ru_site_A": 0.0, "Bader_charge_e": 0.91}, "emptiest_Ru_site_before_it_was_emptied": {"neighbours_A": {"Ru": [2.64, 2.64, 2.64, 2.64, 2.64, 2.64, 2.7, 2.7, 2.7, 2.7, 2.7, 2.7]}, "next_atom_beyond_those_A": 3.78, "Voronoi_volume_A3": 13.5}, "nearest_atom_to_that_site_now_A": 2.6, "W_to_that_A": 4.65, "over_the_lowest_form_eV": {"r²SCAN": 0.07}}, {"form": "D", "W": {"neighbours_A": {"Ru": [2.65, 2.65, 2.65, 2.65, 2.66, 2.66, 2.72, 2.72, 2.72, 2.72, 2.73, 2.73]}, "next_atom_beyond_those_A": 3.78, "Voronoi_volume_A3": 13.7, "from_the_nearest_Ru_site_A": 0.0, "Bader_charge_e": 0.91}, "emptiest_Ru_site_before_it_was_emptied": {"neighbours_A": {"Ru": [2.64, 2.64, 2.64, 2.64, 2.64, 2.64, 2.7, 2.7, 2.7, 2.7, 2.7, 2.7]}, "next_atom_beyond_those_A": 3.78, "Voronoi_volume_A3": 13.5}, "nearest_atom_to_that_site_now_A": 2.61, "W_to_that_A": 6.02, "over_the_lowest_form_eV": {"r²SCAN": 0.08}}], "lowest_form_over_the_lowest_state_of_W_here_eV": {"r²SCAN": 2.81, "PBEsol": 3.04, "RPBE": 2.65}, "main_hops": [{"hop": 1, "between_forms": ["B", "B"], "atoms_that_move_A": [["W", 2.49]], "W_at_the_top": {"neighbours_A": {"Ru": [2.45, 2.45, 2.45, 2.46]}, "next_atom_beyond_those_A": 2.98, "Voronoi_volume_A3": 17.3, "Bader_charge_e": 0.87}, "top_over_its_two_ends_eV": {"r²SCAN": [1.81, 1.81]}, "top_over_the_lowest_form_eV": {"r²SCAN": 1.85}}, {"hop": 2, "between_forms": ["C", "B"], "atoms_that_move_A": [["Ru", 2.67]], "Ru_at_the_top": {"neighbours_A": {"Ru": [2.4, 2.44, 2.45, 2.54, 2.79, 2.8, 2.83, 2.84]}, "next_atom_beyond_those_A": 3.45, "Voronoi_volume_A3": 16.7, "Bader_charge_e": 0.08}, "top_over_its_two_ends_eV": {"r²SCAN": [2.29, 2.33]}, "top_over_the_lowest_form_eV": {"r²SCAN": 2.37}}, {"hop": 3, "between_forms": ["D", "A"], "atoms_that_move_A": [["Ru", 2.57]], "Ru_at_the_top": {"neighbours_A": {"Ru": [2.45, 2.45, 2.45, 2.45]}, "next_atom_beyond_those_A": 2.94, "Voronoi_volume_A3": 17.2, "Bader_charge_e": 0.08}, "top_over_its_two_ends_eV": {"r²SCAN": [2.3, 2.38]}, "top_over_the_lowest_form_eV": {"r²SCAN": 2.38}}, {"hop": 4, "between_forms": ["D", "C"], "atoms_that_move_A": [["Ru", 2.69]], "Ru_at_the_top": {"neighbours_A": {"Ru": [2.39, 2.44, 2.44, 2.55, 2.8, 2.81, 2.81, 2.82]}, "next_atom_beyond_those_A": 3.47, "Voronoi_volume_A3": 16.7, "Bader_charge_e": 0.09}, "top_over_its_two_ends_eV": {"r²SCAN": [2.38, 2.38]}, "top_over_the_lowest_form_eV": {"r²SCAN": 2.46}}], "lowest_route_in_any_direction": {"hops_in_a_repeat": 14, "repeat_A": 4.26, "highest_hop": 4, "migration_barrier_eV": {"r²SCAN": 2.46, "PBEsol": 2.52, "RPBE": 2.26}}}, {"defect": "W as an interstitial, or on a site beside an interstitial Ru atom", "not_calculated": "The learned potential put this defect's forms, and any routes that it found, over 1 eV above another's."}], "at_the_interface": [{"defect": "W on a site", "searched": {"PET-MAD": {"starts": 20, "forms": 4}, "r²SCAN": {"forms": 4}}, "forms": [{"form": "A", "W": {"height_A": -3.0, "neighbours_A": {"Ru": [2.61, 2.61, 2.61, 2.68, 2.68, 2.68, 2.72, 2.72, 2.72, 2.72, 2.72, 2.72]}, "next_atom_beyond_those_A": 3.65, "Voronoi_volume_A3": 13.6, "from_the_nearest_Ru_site_A": 0.03}, "over_the_lowest_form_eV": {"r²SCAN": 0.0}}, {"form": "B", "W": {"height_A": -3.03, "neighbours_A": {"Ru": [2.57, 2.57, 2.57, 2.66, 2.66, 2.66, 2.72, 2.72, 2.72, 2.72, 2.72, 2.72]}, "next_atom_beyond_those_A": 3.76, "Voronoi_volume_A3": 13.4, "from_the_nearest_Ru_site_A": 0.01}, "over_the_lowest_form_eV": {"r²SCAN": 0.06}}, {"form": "C", "W": {"height_A": -3.03, "neighbours_A": {"Ru": [2.57, 2.57, 2.57, 2.66, 2.66, 2.66, 2.72, 2.72, 2.72, 2.72, 2.72, 2.72]}, "next_atom_beyond_those_A": 3.75, "Voronoi_volume_A3": 13.4, "from_the_nearest_Ru_site_A": 0.01}, "over_the_lowest_form_eV": {"r²SCAN": 0.09}}], "lowest_form_over_the_lowest_state_of_W_here_eV": {"r²SCAN": 0.0, "PBEsol": 0.0, "RPBE": 0.0}}, {"defect": "W in place of Ru, with one Ru vacancy", "searched": {"PET-MAD": {"starts": 76, "forms": 63, "paths": 205}, "r²SCAN": {"forms": 10, "paths": 8, "further_tops_looked_at": 2}}, "forms": [{"form": "A", "W": {"height_A": -0.94, "neighbours_A": {"O": [2.14]}, "next_atom_beyond_those_A": 2.6, "Voronoi_volume_A3": 13.4, "from_the_nearest_Ru_site_A": 0.09}, "emptiest_Ru_site_before_it_was_emptied": {"height_A": -0.99, "neighbours_A": {"O": [2.3], "Ru": [2.56, 2.56, 2.61, 2.64, 2.64, 2.65, 2.65, 2.83, 2.83], "Al": [2.57]}, "next_atom_beyond_those_A": 3.45, "Voronoi_volume_A3": 13.2}, "nearest_atom_to_that_site_now_A": 2.27, "W_to_that_A": 5.3, "host_atoms_well_off_their_sites": 1, "over_the_lowest_form_eV": {"r²SCAN": 0.0}}, {"form": "B", "W": {"height_A": -0.94, "neighbours_A": {"O": [2.14]}, "next_atom_beyond_those_A": 2.6, "Voronoi_volume_A3": 13.4, "from_the_nearest_Ru_site_A": 0.08}, "emptiest_Ru_site_before_it_was_emptied": {"height_A": -0.99, "neighbours_A": {"O": [2.3], "Ru": [2.56, 2.56, 2.61, 2.64, 2.64, 2.65, 2.65, 2.83, 2.83], "Al": [2.57]}, "next_atom_beyond_those_A": 3.45, "Voronoi_volume_A3": 13.2}, "nearest_atom_to_that_site_now_A": 2.27, "W_to_that_A": 5.31, "host_atoms_well_off_their_sites": 1, "over_the_lowest_form_eV": {"r²SCAN": 0.02}}, {"form": "C", "W": {"height_A": -0.94, "neighbours_A": {"O": [2.15]}, "next_atom_beyond_those_A": 2.59, "Voronoi_volume_A3": 14.4, "from_the_nearest_Ru_site_A": 0.06}, "emptiest_Ru_site_before_it_was_emptied": {"height_A": -0.99, "neighbours_A": {"O": [2.3], "Ru": [2.56, 2.56, 2.61, 2.64, 2.64, 2.65, 2.65, 2.83, 2.83], "Al": [2.57]}, "next_atom_beyond_those_A": 3.45, "Voronoi_volume_A3": 13.2}, "nearest_atom_to_that_site_now_A": 2.27, "W_to_that_A": 2.67, "host_atoms_well_off_their_sites": 1, "over_the_lowest_form_eV": {"r²SCAN": 0.12}}, {"form": "D", "W": {"height_A": -0.92, "neighbours_A": {"O": [2.14]}, "next_atom_beyond_those_A": 2.61, "Voronoi_volume_A3": 14.5, "from_the_nearest_Ru_site_A": 0.11}, "emptiest_Ru_site_before_it_was_emptied": {"height_A": -0.99, "neighbours_A": {"O": [2.3], "Ru": [2.56, 2.56, 2.61, 2.64, 2.64, 2.65, 2.65, 2.83, 2.83], "Al": [2.57]}, "next_atom_beyond_those_A": 3.45, "Voronoi_volume_A3": 13.2}, "nearest_atom_to_that_site_now_A": 2.26, "W_to_that_A": 2.59, "host_atoms_well_off_their_sites": 1, "over_the_lowest_form_eV": {"r²SCAN": 0.14}}, {"form": "E", "W": {"height_A": -0.93, "neighbours_A": {"O": [2.14]}, "next_atom_beyond_those_A": 2.61, "Voronoi_volume_A3": 13.3, "from_the_nearest_Ru_site_A": 0.09}, "emptiest_Ru_site_before_it_was_emptied": {"height_A": -0.99, "neighbours_A": {"O": [2.3], "Ru": [2.56, 2.56, 2.61, 2.64, 2.64, 2.65, 2.65, 2.83, 2.83], "Al": [2.57]}, "next_atom_beyond_those_A": 3.45, "Voronoi_volume_A3": 13.2}, "nearest_atom_to_that_site_now_A": 2.26, "W_to_that_A": 4.62, "host_atoms_well_off_their_sites": 1, "over_the_lowest_form_eV": {"r²SCAN": 0.19}}], "main_hops": [{"hop": 1, "between_forms": ["C", "D"], "atoms_that_move_A": [["Ru", 2.58]], "Ru_at_the_top": {"height_A": -0.99, "neighbours_A": {"Ru": [2.38, 2.49, 2.8, 2.91], "W": [2.38], "Al": [2.69], "O": [2.71, 2.75]}, "next_atom_beyond_those_A": 3.23, "Voronoi_volume_A3": 16.3, "moment_muB": 0.68}, "top_over_its_two_ends_eV": {"r²SCAN": [2.16, 2.14]}, "top_over_the_lowest_form_eV": {"r²SCAN": 2.28}}, {"hop": 2, "between_forms": ["D", "C"], "atoms_that_move_A": [["W", 2.6], ["Al", 1.24], ["Al", 1.24]], "W_at_the_top": {"height_A": -0.61, "neighbours_A": {"O": [2.15, 2.32], "Ru": [2.31, 2.57, 2.61]}, "next_atom_beyond_those_A": 2.93, "Voronoi_volume_A3": 15.2}, "top_over_its_two_ends_eV": {"r²SCAN": [2.18, 2.21]}, "top_over_the_lowest_form_eV": {"r²SCAN": 2.33}}, {"hop": 3, "between_forms": ["one that isn't listed", "B"], "atoms_that_move_A": [["Ru", 2.54]], "Ru_at_the_top": {"height_A": -0.97, "neighbours_A": {"Ru": [2.4, 2.43, 2.45, 2.76, 2.81], "O": [2.61, 2.76], "Al": [2.66]}, "next_atom_beyond_those_A": 3.23, "Voronoi_volume_A3": 16.1, "moment_muB": 1.13}, "top_over_the_lowest_form_eV": {"r²SCAN": 2.35}}, {"hop": 4, "between_forms": ["E", "A"], "atoms_that_move_A": [["Ru", 2.58]], "Ru_at_the_top": {"height_A": -1.01, "neighbours_A": {"Ru": [2.36, 2.45, 2.46, 2.73, 2.85], "Al": [2.67], "O": [2.73, 2.77]}, "next_atom_beyond_those_A": 3.29, "Voronoi_volume_A3": 16.3, "moment_muB": 1.13}, "top_over_its_two_ends_eV": {"r²SCAN": [2.16, 2.36]}, "top_over_the_lowest_form_eV": {"r²SCAN": 2.36}}], "lowest_route_along_[2-1-10]": {"hops_in_a_repeat": 12, "repeat_A": {"[2-1-10]": 4.06, "[01-10]": 2.34}, "highest_hop": 4, "migration_barrier_eV": {"r²SCAN": 2.36, "PBEsol": 2.44, "RPBE": 2.23}}, "lowest_route_along_[01-10]": {"hops_in_a_repeat": 12, "repeat_A": {"[2-1-10]": 4.06, "[01-10]": 2.34}, "highest_hop": 4, "migration_barrier_eV": {"r²SCAN": 2.36, "PBEsol": 2.44, "RPBE": 2.23}}}, {"defect": "W as an interstitial, or on a site beside an interstitial Ru atom", "not_calculated": "The learned potential put this defect's forms, and any routes that it found, over 1 eV above another's."}], "no_result": "These searches give no activation energy along the interface, since its energies there include the clean cell's own gain.", "notes_on_the_results": {"doubts": ["For W in place of Ru, with one Ru vacancy, at the interface: the final single point at its highest point along [2-1-10] is magnetic, which lowers it by 0.06 eV in r²SCAN, and it wasn't relaxed in that state.", "For W in place of Ru, with one Ru vacancy, at the interface: the final single point at its highest point along [01-10] is magnetic, which lowers it by 0.06 eV in r²SCAN, and it wasn't relaxed in that state."]}, "run_times": ["search for forms and paths on the learned potential PET-MAD, 17 runs (95 to 164 atoms): 2 to 2,807 s each on 8 vCPUs (AMD EPYC, Intel Xeon).", "search for forms and paths on the learned potential PET-MAD, 2 runs (163 to 165 atoms): 1,125 to 2,404 s each on 16 vCPUs (Intel Xeon).", "force constants on the learned potential PET-MAD, from which DFT's optimiser starts, 7 runs (163 to 164 atoms): 69 to 246 s each on 8 vCPUs (AMD EPYC, Intel Xeon).", "r²SCAN relaxations of forms, paths and saddles in the DFT code, 11 runs (163 to 164 atoms): 16 to 112 s each on one H100.", "r²SCAN single point, with a search for lower electronic states, in the DFT code, 14 runs (96 to 164 atoms): 35 to 81 s each on one H100.", "PBEsol stresses of the perfect crystal, for its lattice, in the DFT code (2 atoms): 13 s on 16 vCPUs (AMD EPYC).", "PBEsol single point, with a search for lower electronic states, in the DFT code, 7 runs (163 to 164 atoms): 28 to 37 s each on one H100.", "RPBE stresses of the perfect crystal, for its lattice, in the DFT code (2 atoms): 13 s on 16 vCPUs (AMD EPYC).", "RPBE single point, with a search for lower electronic states, in the DFT code, 7 runs (163 to 164 atoms): 29 to 49 s each on one H100.", "r²SCAN relaxations of forms, paths and saddles in the DFT code, 19 runs (95 to 96 atoms): 312 to 1,393 s each on 8 vCPUs (AMD EPYC, AMD EPYC 9755, Intel Xeon, Intel Xeon 6975P-C).", "PBEsol single point, with a search for lower electronic states, in the DFT code, 5 runs (95 to 96 atoms): 311 to 774 s each on 8 vCPUs (AMD EPYC, AMD EPYC 9755).", "RPBE single point, with a search for lower electronic states, in the DFT code, 5 runs (95 to 96 atoms): 413 to 890 s each on 8 vCPUs (AMD EPYC, AMD EPYC 9755).", "r²SCAN single point, with a search for lower electronic states, in the DFT code, 8 runs (95 atoms): 1,038 to 2,084 s each on 8 vCPUs (AMD EPYC 9755, Intel Xeon).", "r²SCAN single point, with a search for lower electronic states, in the DFT code (96 atoms): 357 s on 16 vCPUs (AMD EPYC)."]}